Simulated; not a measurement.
{"formula": "NaLiNpBr6", "space_group": "P-31c", "property": "magnetic ground state among collinear orders", "method": {"name": "r²SCAN+U (U = 1 eV on Np)", "program": "dft", "known_error": "Our tests don't give its error for the magnetic order of a compound of Np or Pu, and it can choose the wrong order, or give one to a crystal that really has none."}, "notes": ["The moments are spins alone, and a site's is that within a sphere whose radius is about 0.4 of its atom's shortest bond.", "The values with spin–orbit coupling rest on a further run, with no atom moved and the spins started along c. All the others leave it out. A small change in an actinide's spin doesn't show that the coupling matters little.", "The moments on neptunium are the spins alone, without the orbital moment, which opposes the spin and is usually as large or larger. The real moments on neptunium, and their order, may be quite different, or they may vanish.", "With spin–orbit coupling a gap in r²SCAN+U is usually too narrow, so it needn't be nearer the real one than the gap without."], "caution": "Some of these results are doubtful; see the notes after them.", "values": {"magnetic_order": "ferromagnetic", "kind_of_order_is_decided_in_this_method": false, "net_moment_μB_per_formula_unit": 3.0, "magnetisation_T": 0.13, "site_moments_μB": {"Np": 2.99}, "with_spin_orbit": {"sizes_of_spin_moments_μB": {"Np": 2.84}, "net_spin_moment_μB_per_formula_unit": 2.88}, "without_it_on_the_same_k_points": {"sizes_of_spin_moments_μB": {"Np": 2.99}, "net_spin_moment_μB_per_formula_unit": 3.0}, "list_of_orders": [{"order": "spins opposed in 2/3 of the Np–Np pairs at 7.01 Å and 1/3 at 7.72 Å", "energy_meV_per_magnetic_atom": -0.1}, {"order": "spins opposed in 2/3 of the Np–Np pairs at 7.01 Å and 2/3 at 7.72 Å", "energy_meV_per_magnetic_atom": -0.1}, {"order": "spins opposed in 2/3 of the Np–Np pairs at 7.01 Å and half at 7.72 Å", "energy_meV_per_magnetic_atom": -0.1}, {"order": "spins opposed in none of the Np–Np pairs at 7.01 Å and all at 7.72 Å", "energy_meV_per_magnetic_atom": 0.0}, {"order": "parallel spins", "energy_meV_per_magnetic_atom": 0}]}, "structure": {"cell": {"a": 7.007, "c": 13.154}, "sites": [["Na", "2b", 0, 0, 0], ["Li", "2c", "1/3", "2/3", 0.25], ["Np", "2d", "2/3", "1/3", 0.25], ["Br", "12i", -0.0016, 0.3505, 0.6303]], "relaxed_in": "r²SCAN+U (U = 1 eV on Np)", "starting_structure": "a calculated one from the Alexandria database"}, "ground_state": {"method": "r²SCAN+U", "program": "dft", "energy_above_hull_meV_per_atom": 0}, "notes_on_the_results": {"notes": ["By their coarse meshes of k-points, the list's energies can be several meV off.", "The magnetic order is undecided, since the lowest states are too close to rank with confidence. One of them has opposed spins and no net moment, and the values are for another. The spins lie 7.0 Å or more apart and hardly couple, so they would be paramagnetic at all but the lowest temperatures.", "This is the lowest state found from seven collinear starts. The list's distances and energies, per Np, are from rougher runs with fewer k-points, on the structure relaxed from parallel spins. The differences below zero are too small for those runs to tell, and the lowest had no final run. The gap depends on the order: in r²SCAN+U and on the same k-points, another state, with opposed spins and no net moment, has a gap that is 0.12 eV wider. The list leaves out further states, from 0.0 up.", "The electrons with a U may settle in several states, and this is the lowest that a search found in this cell. A run that starts from free atoms' orbitals, with high parallel spins, ends instead in a metal. That lies 80 meV per atom above the lowest state that a search of the orbitals finds, with both on a starting guess that a learned potential had relaxed and DFT hadn't."]}}